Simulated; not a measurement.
{"formula": "CaRhGa", "space_group": "P4/nmm", "property": "plasma frequency and Fermi velocity", "method": {"name": "r²SCAN", "program": "The DFT code and BoltzTraP2 26.3.1", "known_error": "In our tests on 28 metals, its plasma frequencies missed the measured ones by 13% in the median and were mostly too high, most of all in the magnets Fe and FeSn, at 1.7 and 2.6 times the measured."}, "notes": ["BoltzTraP2 interpolated the bands from 165 irreducible k-points. The sums over the Fermi surface are at 300 K, without spin–orbit coupling. The plasma frequency is Drude's, unscreened. All electrons are taken to have one mean free path λ, which isn't calculated. Correlations that make electrons heavier are left out."], "values": {"plasma_frequency_eV": 2.34, "rms_fermi_velocity_1e5_m_per_s": 4.24, "resistivity_times_mean_free_path_1e-16_ohm_m2": 39.9, "lowest_plasma_frequency_eV": 1.21, "highest_plasma_frequency_eV": 2.74, "resistivity_times_mean_free_path_along_best_axis_1e-16_ohm_m2": 30.0, "resistivity_times_mean_free_path_along_worst_axis_1e-16_ohm_m2": 118}, "structure": {"origin_choice": 2, "cell": {"a": 4.312, "c": 6.791}, "sites": [["Ca", "2c", 0.25, 0.25, 0.3092], ["Rh", "2a", 0.75, 0.25, 0], ["Ga", "2c", 0.25, 0.25, 0.812]], "relaxed_in": "r²SCAN", "starting_structure": "a calculated one from the Alexandria database"}, "ground_state": {"method": "r²SCAN", "program": "dft", "energy_above_hull_meV_per_atom": 0, "magnetic_order": "none"}, "notes_on_the_results": {"notes": ["The plasma frequency is 2.74 eV in the ab plane and 1.21 along c, with a root mean square of 2.34. On their own k-mesh, these sums have 0.25 states per eV and atom at the Fermi level.", "The resistivity times λ is 30.0 × 10⁻¹⁶ Ω m² in the ab plane and 118 along c, with a harmonic mean of 39.9."]}, "run_times": {"this_property": ["r²SCAN single point with band energies, 2 runs (6 atoms, 384 k-points): 14 s (bands at 72 k-points) and 15 s (bands at 165 k-points) on 4 vCPUs (AMD EPYC).", "r²SCAN single point with band energies (6 atoms, 384 k-points, bands at 320 k-points): 9 s on 16 vCPUs (AMD EPYC).", "BoltzTraP2, band interpolation and Boltzmann transport, 2 runs (6 atoms, 5 bands): 4 s (72 irreducible k-points) and 4 s (165 irreducible k-points) on 4 vCPUs (AMD EPYC).", "Together these used 4.9 vCPU-minutes."]}}